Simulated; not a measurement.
{"formula": "InZrF5", "space_group": "C2/c", "property": "band gap", "method": {"name": "HSE06, without phonons or spin–orbit coupling, but for the values that name the coupling", "program": "dft", "known_error": "In our tests on ten ionic halides to which it gave 4 to 6 eV, HSE06 was 1.1 to 2.6 eV narrower than the measured band gap."}, "notes": ["Coordinates of k are in the reciprocal axes of the conventional cell."], "caution": "The crystal's structure or ground state is in some doubt; see the notes after the results.", "values": {"band_gap_eV": 4.31, "gap_type": "direct", "valence_top_at": "zone-boundary point k = (1, 0, 0)", "conduction_bottom_at": "zone-boundary point k = (1, 0, 0)", "least_direct_gap_eV": 4.31, "band_gap_with_spin_orbit_eV": 4.29}, "structure": {"cell": {"a": 8.123, "b": 7.994, "c": 8.004, "beta": 97.08}, "sites": [["In", "4e", 0, 0.4775, 0.25], ["Zr", "4a", 0, 0, 0], ["F", "4e", 0, 0.9221, 0.25], ["F", "8f", 0.0655, 0.2271, 0.0882], ["F", "8f", 0.2373, 0.0604, 0.5106]], "relaxed_in": "r²SCAN", "starting_structure": "a calculated one from the Alexandria database"}, "ground_state": {"method": "r²SCAN", "program": "dft", "energy_above_hull_meV_per_atom": 75, "band_gap_eV": 3.56, "magnetic_order": "none"}, "notes_on_the_results": {"notes": ["The conduction bands are as low at Γ, to within 0.01 eV.", "The gap with spin–orbit coupling is HSE06's, less the 0.02 eV that the coupling takes from the gap in r²SCAN on this structure.", "The remaining notes are on the crystal's structure and ground state.", "The crystal's relaxation moved far from the starting structure.", "Another structure of this formula, one built by analogy with a form of TlZrF₅, in space group P2_1/c, lies 69 meV per atom below the crystal."]}, "run_times": {"this_property": ["HSE06 single point with band energies (14 atoms, 30 k-points, bands at 5 k-points): 22 s on 16 vCPUs (AMD EPYC).", "r²SCAN+SOC single point with band energies (14 atoms, 36 k-points, with a search for the band edges over many further k-points): 9 s on 16 vCPUs (AMD EPYC).", "Together these used 8.3 vCPU-minutes.", "Of these, the runs added for a study of the band edges with spin–orbit coupling (methods run: r²SCAN+SOC) used 2.4 vCPU-minutes.", "A calculation may also rest on runs that weren't added for it."]}}